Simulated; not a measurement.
{"material": "AgBiO3", "space_group": "R-3 (148)", "method": "Plane-wave PAW DFT in our DFT code, on a perfect, fully ordered crystal, which may really be disordered, or stable only at another pressure or temperature. The main method, r²SCAN, relaxed it at 0 K within its space group, and searched its primitive cell for a lower electronic or magnetic state. Its Fermi surface is in r²SCAN, PBEsol, LAK (the meta-GGA of Lebeda, Aschebrock and Kümmel), HSE06 and r²SCAN with spin–orbit coupling, all from that structure and any moments, with no further search. Spin–orbit coupling is left out unless it's named. The interpolated bands were cut into sheets at a row of energies, for a thermal mean at 295 K, and Chambers's formula was summed over the electrons' semiclassical orbits on them, without magnetic breakdown. Except in any section on phonons, the scattering isn't calculated. Every state is assumed to have either the same mean free path λ or the same relaxation time, whose size then cancels from the weak-field Hall coefficient. The Hall tensors for assumed scattering in r²SCAN, PBEsol, LAK, HSE06 and r²SCAN with spin–orbit coupling, at 295 K, and any bands' parts of them, come instead from further runs, in which our own code summed the weak-field limit of Chambers's formula over the sheets' triangles, with no orbits. Those sheets were cut at the usual accuracy.", "definitions": "The Hall tensor R is that of E = (R B) × J, and is negative for electrons. Its mean is a third of its trace. The Hall density is 1/|eR|, from that mean, and counts the carriers only for a single round pocket. ρλ is the resistivity times an equal path, and its mean is that of the mean conductivity. The Hall mobility is the size of the mean R over the mean resistivity, so in an anisotropic metal it mixes directions. It's left out where the anisotropy is extreme, or puts it above the mobility for every choice of axes. The ballistic conductance is per area of the named plane. x lies along a, y in the plane of a and b, and z at right angles to both.", "tests": "Our tests, as shares of a Hall tensor's largest component (or of 0.5e-10 m³/C, if that is more), for assumed scattering: in the main method, finer meshes and sheets moved about 4,000 metals' tensors at 0 K by a median 0.3%, about one in 100 by over 10%, and the worst by 56%. Our own sum over the triangles stands in for the orbits where the usual sheets failed, where ρλ differs over tenfold between directions, or where the tensors at 0 and 295 K lie very far apart. In PBEsol, VASP with BoltzTraP2 repeated 131 cells of up to 8 atoms within a median 2.5% for equal paths and 5% for equal times, though a tenth were over about 20% off, and the worst 73%. The finer settings moved the mean transverse magnetoresistance at 100 T nm by a median 0.3% of itself and up to 20%, where it's over 0.001%. HSE06's k-mesh is twice as coarse as the others', and neither it nor the phonons' meshes were tested.", "lab_check": "Our Hall coefficients missed their lab check, which was fixed beforehand for equal paths. In 15 nonmagnetic compounds at room temperature, two of them silicides and none an aluminide, the main method's differed from the measured ones by a median 59%, with one sign wrong, and 5 of 14 elements' signs were wrong too. For equal times the compounds' differed by 57%, with no sign wrong. With the phonons' own scattering they differed by 39%, with no sign wrong, in the 14 that gave a value. Most of the measurements are of films or were read off figures, and three doubtful ones were left out. Other studies of three of our worst misses, which we looked for only afterwards, differ from those used by up to tenfold and lie nearer to ours, so these figures may overstate our errors up to twofold.", "doubts": ["Some of these results are doubtful; see the notes after them."], "with_the_phonons'_scattering": "Its phonons weren't calculated, so its stability is unchecked too.", "Hall_coefficient_at_295_K_for_assumed_scattering_1e-10_m3_C": {"r²SCAN": {"equal_mean_free_paths": {"field along a": -10.6, "field along c": -113.0, "mean": -44.9}, "equal_relaxation_times": {"field along a": -221.0, "field along c": -259.0, "mean": -234.0}}, "PBEsol": {"equal_mean_free_paths": {"field along a": 3.7, "field along c": -60.5, "mean": -17.7}, "equal_relaxation_times": {"field along a": -133.0, "field along c": -163.0, "mean": -143.0}}, "LAK": {"equal_mean_free_paths": {"field along a": -28.6, "field along c": -156.0, "mean": -70.9}, "equal_relaxation_times": {"field along a": -288.0, "field along c": -328.0, "mean": -301.0}}, "HSE06": {"equal_mean_free_paths": {"field along a": -1930.0, "field along c": -3300.0, "mean": -2390.0}, "equal_relaxation_times": {"field along a": -4140.0, "field along c": -4550.0, "mean": -4280.0}}, "r²SCAN with spin–orbit coupling": {"equal_mean_free_paths": {"field along a": -19.5, "field along c": -114.0, "mean": -50.9}, "equal_relaxation_times": {"field along a": -218.0, "field along c": -252.0, "mean": -230.0}}}, "its_mean_for_equal_paths": {"sign": "All 5 methods with a value have it negative, though they share that assumption.", "range_across_methods_1e-10_m3_C": 2370.0, "as_percent_of_their_mean_size": 460.0}, "from_that_mean": {"r²SCAN": {"sign": "as of electrons", "Hall_density_1e22_per_cm3": 0.139, "Hall_density_per_atom": 0.0205, "Hall_mobility_for_each_nm_of_path_cm2_V_s": 2.38}, "PBEsol": {"sign": "as of electrons", "Hall_density_1e22_per_cm3": 0.353, "Hall_density_per_atom": 0.0519, "Hall_mobility_for_each_nm_of_path_cm2_V_s": 1.34}, "LAK": {"sign": "as of electrons", "Hall_density_1e22_per_cm3": 0.088, "Hall_density_per_atom": 0.0129, "Hall_mobility_for_each_nm_of_path_cm2_V_s": 3.09}, "HSE06": {"sign": "as of electrons", "Hall_density_1e22_per_cm3": 0.00262, "Hall_density_per_atom": 0.000385, "Hall_mobility_for_each_nm_of_path_cm2_V_s": 13.7}, "r²SCAN with spin–orbit coupling": {"sign": "as of electrons", "Hall_density_1e22_per_cm3": 0.123, "Hall_density_per_atom": 0.0181, "Hall_mobility_for_each_nm_of_path_cm2_V_s": 2.67}}, "by_band_in_r²SCAN_for_equal_paths": {"about": "The bands near the Fermi level, upwards in energy, but for those with next to no part. Two that a screw axis sticks together on a face of the zone count as one.", "bands": [{"percent_of_the_conductivity": 0.0, "part_of_the_mean_Hall_coefficient_1e-10_m3_C": 0.049}, {"percent_of_the_conductivity": 1.2, "part_of_the_mean_Hall_coefficient_1e-10_m3_C": 1.76}, {"percent_of_the_conductivity": 43.6, "part_of_the_mean_Hall_coefficient_1e-10_m3_C": 40.5}, {"percent_of_the_conductivity": 55.1, "part_of_the_mean_Hall_coefficient_1e-10_m3_C": -87.2}]}, "magnetoresistance": {"about": "The rise of the resistivity in a field, in % and to no finer than 0.001, for equal paths. It depends only on the field times the path. A mean is over fields and currents along x, y and z. These values have no lab check.", "transverse_mean": {"r²SCAN": {"100 T nm": 1.0, "1000 T nm": 46.0}, "PBEsol": {"100 T nm": 1.0, "1000 T nm": 44.0}, "LAK": {"100 T nm": 0.99, "1000 T nm": 48.0}, "HSE06": {"100 T nm": 1.8, "1000 T nm": 110.0}, "r²SCAN with spin–orbit coupling": {"100 T nm": 0.9, "1000 T nm": 43.0}}, "longitudinal_mean": {"r²SCAN": {"100 T nm": 0.38, "1000 T nm": 11.0}, "PBEsol": {"100 T nm": 0.44, "1000 T nm": 12.0}, "LAK": {"100 T nm": 0.35, "1000 T nm": 9.8}, "HSE06": {"100 T nm": 0.21, "1000 T nm": 5.5}, "r²SCAN with spin–orbit coupling": {"100 T nm": 0.34, "1000 T nm": 10.0}}, "in_r²SCAN_at_100_T_nm": {"field along x": {"current along x": 0.41, "current along y": 1.2, "current along z": 1.1}, "field along y": {"current along x": 1.2, "current along y": 0.4, "current along z": 1.1}, "field along z": {"current along x": 0.69, "current along y": 0.69, "current along z": 0.33}}}, "Fermi_surface": {"r²SCAN": {"rho_lambda_1e-16_ohm_m2": {"along a": 201.0, "along c": 168.0, "mean": 189.0}, "mean_speed_1e5_m_s": 2.37, "ballistic_conductance_1e15_S_m2": {"(0001)": 0.0436, "(10-10)": 0.0386, "(11-20)": 0.0386, "(10-11)": 0.0398}}, "PBEsol": {"rho_lambda_1e-16_ohm_m2": {"along a": 143.0, "along c": 113.0, "mean": 132.0}, "mean_speed_1e5_m_s": 2.02, "ballistic_conductance_1e15_S_m2": {"(0001)": 0.0644, "(10-10)": 0.0548, "(11-20)": 0.0547, "(10-11)": 0.0567}}, "LAK": {"rho_lambda_1e-16_ohm_m2": {"along a": 243.0, "along c": 207.0, "mean": 230.0}, "mean_speed_1e5_m_s": 2.58, "ballistic_conductance_1e15_S_m2": {"(0001)": 0.0354, "(10-10)": 0.0318, "(11-20)": 0.0318, "(10-11)": 0.0327}}, "HSE06": {"rho_lambda_1e-16_ohm_m2": {"along a": 1750.0, "along c": 1720.0, "mean": 1740.0}, "mean_speed_1e5_m_s": 3.66, "ballistic_conductance_1e15_S_m2": {"(0001)": 0.00435, "(10-10)": 0.00432, "(11-20)": 0.00431, "(10-11)": 0.00437}}, "r²SCAN with spin–orbit coupling": {"rho_lambda_1e-16_ohm_m2": {"along a": 202.0, "along c": 172.0, "mean": 191.0}, "mean_speed_1e5_m_s": 2.34, "ballistic_conductance_1e15_S_m2": {"(0001)": 0.0428, "(10-10)": 0.0383, "(11-20)": 0.0384, "(10-11)": 0.0394}}}, "at_0_K": {"Hall_coefficient_1e-10_m3_C": {"r²SCAN": {"equal_mean_free_paths": {"field along a": 195.0, "field along c": 21.1, "mean": 137.0}, "equal_relaxation_times": {"field along a": -403.0, "field along c": -469.0, "mean": -425.0}}, "PBEsol": {"equal_mean_free_paths": {"field along a": 110.0, "field along c": 26.4, "mean": 82.1}, "equal_relaxation_times": {"field along a": -191.0, "field along c": -239.0, "mean": -207.0}}, "LAK": {"equal_mean_free_paths": {"field along a": 263.0, "field along c": 28.5, "mean": 185.0}, "equal_relaxation_times": {"field along a": -574.0, "field along c": -645.0, "mean": -597.0}}, "HSE06": {"equal_mean_free_paths": {"field along a": -1670000.0, "field along c": -1640000.0, "mean": -1660000.0}, "equal_relaxation_times": {"field along a": -1620000.0, "field along c": -1620000.0, "mean": -1620000.0}}, "r²SCAN with spin–orbit coupling": {"equal_mean_free_paths": {"field along a": 204.0, "field along c": 5.55, "mean": 138.0}, "equal_relaxation_times": {"field along a": -339.0, "field along c": -450.0, "mean": -376.0}}}, "largest_change_of_a_component_with_finer_meshes_and_sheets_in_r²SCAN": {"equal_mean_free_paths": {"1e-10_m3_C": 0.069, "percent_of_the_largest_component": 0.0}, "equal_relaxation_times": {"1e-10_m3_C": 0.78, "percent_of_the_largest_component": 0.2}}}, "copper_calculated_likewise": {"Hall_coefficient_at_295_K_1e-10_m3_C": {"with_the_phonons'_scattering": {"r²SCAN": -0.399, "PBEsol": -0.389, "RPBE": -0.477}, "equal_mean_free_paths": {"r²SCAN": -0.357, "PBEsol": -0.358, "LAK": -0.35, "HSE06": -0.375}, "equal_relaxation_times": {"r²SCAN": -0.452, "PBEsol": -0.453, "LAK": -0.444, "HSE06": -0.472}}, "transverse_magnetoresistance_at_100_T_nm_percent": {"r²SCAN": 0.027, "PBEsol": 0.027, "LAK": 0.027, "HSE06": 0.028}}, "structure_in_r²SCAN": {"conventional_cell": {"lengths_A": [5.682, 5.682, 15.7848], "angles_deg": [90.0, 90.0, 120.0]}, "primitive_vectors_A": [[2.841, 1.6402, 5.2616], [-2.841, 1.6402, 5.2616], [0.0, -3.2805, 5.2616]], "fractional_sites": [["Ag", 0.132, 0.132, 0.132], ["Ag", 0.868, 0.868, 0.868], ["Bi", 0.3426, 0.3426, 0.3426], ["Bi", 0.6574, 0.6574, 0.6574], ["O", 0.9401, 0.296, 0.5386], ["O", 0.5386, 0.9401, 0.296], ["O", 0.296, 0.5386, 0.9401], ["O", 0.0599, 0.704, 0.4614], ["O", 0.4614, 0.0599, 0.704], ["O", 0.704, 0.4614, 0.0599]]}, "notes_on_the_results": {"doubts": ["In r²SCAN, LAK, HSE06 and r²SCAN with spin–orbit coupling its Fermi surface is small, so a slight shift of its bands or slight doping could change these values greatly.", "In HSE06 the program found a gap on its coarse mesh, and warned that it may be false."]}, "run_times": ["r²SCAN relaxation of the crystal, with a search for lower electronic states, in our DFT code (10 atoms): 383 s on 32 vCPUs (AMD EPYC 9755).", "r²SCAN Fermi sheets at 295 K, with their orbits in a magnetic field, in our DFT code (10 atoms): 189 s on 16 vCPUs (Intel Xeon).", "r²SCAN Fermi sheets at 0 K, with their orbits in a magnetic field, in our DFT code, 2 runs (10 atoms): 32 to 167 s each on 16 vCPUs (AMD EPYC, Intel Xeon).", "PBEsol Fermi sheets at 295 K, with their orbits in a magnetic field, in our DFT code (10 atoms): 202 s on 16 vCPUs (Intel Xeon).", "PBEsol Fermi sheets at 0 K, with their orbits in a magnetic field, in our DFT code (10 atoms): 35 s on 16 vCPUs (Intel Xeon).", "LAK Fermi sheets at 295 K, with their orbits in a magnetic field, in our DFT code (10 atoms): 123 s on 16 vCPUs (Intel Xeon).", "LAK Fermi sheets at 0 K, with their orbits in a magnetic field, in our DFT code (10 atoms): 26 s on 16 vCPUs (AMD EPYC).", "HSE06 Fermi sheets at 295 K, with their orbits in a magnetic field, in our DFT code (10 atoms): 178 s on 16 vCPUs (AMD EPYC).", "HSE06 Fermi sheets at 0 K, with their orbits in a magnetic field, in our DFT code (10 atoms): 324 s on 16 vCPUs (Intel Xeon).", "r²SCAN with spin–orbit coupling Fermi sheets at 295 K, with their orbits in a magnetic field, in our DFT code (10 atoms): 137 s on 16 vCPUs (AMD EPYC).", "r²SCAN with spin–orbit coupling Fermi sheets at 0 K, with their orbits in a magnetic field, in our DFT code (10 atoms): 253 s on 16 vCPUs (Intel Xeon).", "r²SCAN Fermi sheets at 295 K, for the sum over their triangles, in our DFT code (10 atoms): 298 s on 16 vCPUs (Intel Xeon).", "PBEsol Fermi sheets at 295 K, for the sum over their triangles, in our DFT code (10 atoms): 72 s on 16 vCPUs (AMD EPYC).", "LAK Fermi sheets at 295 K, for the sum over their triangles, in our DFT code (10 atoms): 111 s on 16 vCPUs (AMD EPYC).", "HSE06 Fermi sheets at 295 K, for the sum over their triangles, in our DFT code (10 atoms): 863 s on 16 vCPUs (Intel Xeon).", "r²SCAN with spin–orbit coupling Fermi sheets at 295 K, for the sum over their triangles, in our DFT code (10 atoms): 415 s on 16 vCPUs (AMD EPYC)."]}